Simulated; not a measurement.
{"fragment": "Mo(PF3)6", "formula": "MoP6F18", "covered_by": "H*, 4 in the cell, or 2.4 a nm²", "face": "tetragonal MoSi₂(112)", "about": "Part of a network of reactions for the thermal atomic layer deposition of MoSi2 on itself. The slab was cut from the crystal at rev-vdW-DF2's lattice (a = 3.215, c = 7.867 Å), and is 8.3 Å thick, with its lowest 57% of atoms held and Si outermost. In rev-vdW-DF2 it had the lowest surface energy of 19 endings of 9 low-index faces that aren't polar, each in its smallest cell, at chemical potentials midway between those of the film's equilibria with its two neighbouring solids. In rev-vdW-DF2's tests of this slab with Cl, CO and an adatom, a finer k-mesh than the energies' moved an energy of adsorption by up to 0.02 eV (1.8%), a wider cell (where the site was the same) by 0.03 eV (2.3%), and more held layers by 0.09 eV (7.4%), where the percentages are of those energies' mean size. Its outer atoms shift off their symmetric places, in patterns that lie within 0.02 eV a cell of one another. The film is taken to be this form of the crystal, though it may grow in another, or be amorphous.", "method": "Plane-wave PAW DFT in our DFT code. rev-vdW-DF2 made the structures and vibrations, from starts that learned potentials proposed, and r²SCAN+rVV10, optB88-vdW and RPBE are single points on those structures. optB88-vdW is close kin to rev-vdW-DF2, so their agreement shows little. RPBE has no dispersion, so it binds large fragments too weakly, to the slab and to each other. A star marks what is adsorbed. Energies are electronic, with no zero-point energy unless they say so. PET-MAD ran with D3 dispersion. The slab is Mo32Si80, with its lowest 64 atoms held, in a cell of 1.65 nm² by 30 Å, with a dipole correction. Its k-mesh is 2×2 shifted for structures and 2×2 shifted for energies, which are extrapolated from a Gaussian smearing of 0.2 eV. Each energy had a search for lower electronic states. rev-vdW-DF2's also tested for a magnet, and the other methods have spin only where it found one. In a bond or a structure the slab's atoms are marked (s) and the layer's (l), and z is from the slab's highest atom under the layer alone. Atoms count as bonded within 1.22 times the sum of their covalent radii plus 0.1 Å, and hollows of different stacking aren't told apart. Wavenumbers are with the slab held still, so by the reduced mass the stretch of a bond to one of its atoms is too low, by up to about half where that atom is much the lighter. The layer is held still too, so the stretch of a heavy atom's bond to one of its light atoms can be several times too low. The layer's copies are spectators, and whatever the equation names is added to them. Every structure has that same count, which stay whole on the slab but are arranged anew, and its energy is taken against the layer alone, as its own search arranged it, which needn't be the lowest way. What is added can squeeze the spectators into the rest of a small cell, which can cost more than on a wide face at this coverage. Only a metal atom that is added, bare or in a complex, may bond to spectators, and not if one of its ligands is their like. Any other bond to one counts as another species, and so as another step. Whether such a layer would form, or last at a process's temperature, isn't tested here.", "the_layer_alone_in_rev-vdW-DF2": {"copies_by_their_bonds": {"H to 1 Si": 4}}, "known_errors": ["Against 9 binding energies of H, O and small molecules on Ru, Rh and Ir, derived from measurements, the mean absolute error was 0.33 eV (29% of the mean size) in rev-vdW-DF2, 0.49 (43%) in r²SCAN+rVV10, 0.33 (29%) in optB88-vdW and 0.29 (25%) in RPBE. In rev-vdW-DF2, all of them were too strong. RPBE's error is mostly that of NH₃ and two alkanes, which it binds too weakly or not at all. In rev-vdW-DF2, 7 differences between them of over 0.2 eV (0.61 on average) were 25% off, and 100% had the right sign. So rev-vdW-DF2 missed our pass mark (0.2 eV and 25%, with differences under 50% off and 85% right in sign). Trends between faces are barely tested. No measured case had a halogen, a precursor or a large ligand, or was on Mo or a compound.", "In all 26 whole reactions that were checked against tabulated enthalpies (of metal halides, carbonyls and RuO₄), all four methods put the way from the gaseous precursor to the film too far uphill, by a mean 1.6 to 1.9 eV a molecule (47% to 57% of the mean size). Their spread doesn't show this error, and how it's shared among the steps is unknown.", "That check is of clean faces. Among spectators only two values were checked, water's binding among O on Ru and CO's barrier to burning among O on Rh (with 0.44 of a layer, against the measured 0.5), and the mean absolute error was 0.18 eV (20% of the mean size) in rev-vdW-DF2, 0.33 (37%) in r²SCAN+rVV10, 0.18 (21%) in optB88-vdW and 0.27 (30%) in RPBE. These are too few for a pass.", "A lower arrangement may exist. A fragment that is no step's reactant has seldom had such a start.", "Of 161 random states and tops on covered faces, a search twice as long from another seed found one lower by over 0.1 eV for 29 (18%), by 1.12 eV at most, and only a higher one for 25. It found one for 1 of the 2 that had none.", "In 14 random cases with no spin in the narrower cells, VASP's r²SCAN+rVV10 gave the saddles' heights over their two ends within 0.008 eV of this program's on average (1.0% of their mean size), and 0.04 eV at worst."], "search": "The learned potential PET-MAD relaxed 56 starts, and then 32 changes to the lowest. The starts brought the free molecule down onto the layer or into a hole in it, or took its poses from the clean face, so a lower form may lie behind a barrier. Another learned potential relaxed the lowest again. DFT relaxed 4 of the proposed structures.", "reaction": "Mo(PF3)6(g) → Mo(PF3)6*", "its_energy_eV": {"covered": {"rev-vdW-DF2": -0.55, "r²SCAN+rVV10": -0.68, "optB88-vdW": -0.78, "RPBE": 0.39, "range": "1.17 eV, 195% of their mean size (0.23 eV without RPBE)", "signs": "differ, but only by RPBE's"}, "clean": {"rev-vdW-DF2": -0.51, "r²SCAN+rVV10": -0.64, "optB88-vdW": -0.73, "RPBE": 0.34}}, "rise_from_the_clean_face_eV": {"rev-vdW-DF2": -0.03, "r²SCAN+rVV10": -0.04, "optB88-vdW": -0.05, "RPBE": 0.05, "range": "0.10 eV, of values near zero (0.02 eV without RPBE)", "signs": "differ, but only by RPBE's"}, "in_rev-vdW-DF2": {"bonded": "it lies clear of the slab", "bonded_on_the_clean_face": "no bond to the slab", "bonds_to_the_slab_Å": "none, and the nearest contact is 3.48 Å", "own_bonds_Å": {"Mo1–P3": 2.36, "F2–P3": 1.57, "P3–F4": 1.58, "P3–F5": 1.58, "Mo1–P7": 2.38, "F6–P7": 1.58, "P7–F8": 1.58, "P7–F9": 1.58, "Mo1–P11": 2.38, "F10–P11": 1.58, "P11–F12": 1.58, "P11–F13": 1.58, "Mo1–P15": 2.36, "F14–P15": 1.58, "P15–F16": 1.57, "P15–F17": 1.58, "Mo1–P19": 2.37, "F18–P19": 1.58, "P19–F20": 1.58, "P19–F21": 1.58, "Mo1–P23": 2.37, "F22–P23": 1.58, "P23–F24": 1.58, "P23–F25": 1.58}, "bader_charge_e": -0.1, "bader_charges_e": {"Mo1": 0.63, "F2": -0.79, "P3": 2.25, "F4": -0.79, "F5": -0.79, "F6": -0.8, "P7": 2.26, "F8": -0.79, "F9": -0.8, "F10": -0.8, "P11": 2.26, "F12": -0.79, "F13": -0.8, "F14": -0.79, "P15": 2.25, "F16": -0.79, "F17": -0.79, "F18": -0.79, "P19": 2.26, "F20": -0.79, "F21": -0.79, "F22": -0.79, "P23": 2.25, "F24": -0.8, "F25": -0.8}, "work_function_eV": {"the_layer_alone": 4.72, "with_it": 4.79}, "wavenumbers_cm-1": "4 6 11 16 21 22 24 26 31 40 45 49 56 62 62 72 83 85 90 90 94 169 170 170 190 192 195 197 199 200 204 204 208 210 213 216 314 316 317 342 342 347 357 358 359 360 362 365 404 404 405 467 468 477 480 481 507 788 788 792 801 803 808 810 813 818 821 823 838 842 845 851 854 862 909", "to_the_nearest_spectators_Å": ["P7–H(l) 2.94", "F13–H(l) 4.00", "F24–H(l) 4.07"], "structure_Å": "Mo1 0.00 0.00 4.96; F2 -2.40 -1.16 7.15; P3 -1.23 -1.59 6.19; F4 -2.03 -2.70 5.39; F5 -0.48 -2.56 7.19; F6 0.59 2.57 2.70; P7 1.28 1.60 3.74; F8 2.03 2.71 4.58; F9 2.51 1.15 2.86; F10 2.11 -1.71 2.82; P11 0.77 -1.83 3.64; F12 1.11 -3.17 4.39; F13 -0.14 -2.46 2.51; F14 0.31 2.50 7.28; P15 -0.71 1.81 6.30; F16 -1.91 1.67 7.31; F17 -1.21 3.13 5.57; F18 2.64 -1.67 6.41; P19 1.82 -0.32 6.44; F20 1.53 -0.29 7.99; F21 3.05 0.67 6.43; F22 -3.30 0.56 4.45; P23 -1.95 0.33 3.66; F24 -2.48 -0.79 2.68; F25 -2.09 1.56 2.67; H(l) 0.14 0.11 1.48; H(l) 0.15 -6.32 1.51; H(l) -6.27 0.10 1.51"}, "run_times": ["a search for a fragment's layers with the learned potential PET-MAD (151 atoms): 2,622 s on 16 vCPUs (AMD EPYC).", "anneals by molecular dynamics, and relaxations with a learned potential, and not DFT (116 atoms): 70 s on one shared H100.", "relaxations with a learned potential, and not DFT, 2 runs (116 to 141 atoms): 2 s each on one shared H100.", "rev-vdW-DF2 relaxation of a slab in our DFT code, 8 runs (116 to 141 atoms): 95 to 610 s each on 16 vCPUs (AMD EPYC, Intel Xeon).", "rev-vdW-DF2 single point on a slab in our DFT code, with a search for lower electronic states, 4 runs (116 to 141 atoms): 33 to 273 s each on 16 vCPUs (AMD EPYC, Intel Xeon).", "a search for a fragment's poses with the learned potential PET-MAD (137 atoms): 2,255 s on 16 vCPUs (AMD EPYC).", "a search for a fragment's poses among spectators with the learned potential PET-MAD (141 atoms): 647 s on 16 vCPUs (Intel Xeon).", "r²SCAN+rVV10 single point on a slab in our DFT code, with a search for lower electronic states, 2 runs (116 to 141 atoms): 97 to 358 s each on 16 vCPUs (AMD EPYC, Intel Xeon).", "optB88-vdW single point on a slab in our DFT code, with a search for lower electronic states, 2 runs (116 to 141 atoms): 36 to 96 s each on 16 vCPUs (AMD EPYC).", "RPBE single point on a slab in our DFT code, with a search for lower electronic states, 2 runs (116 to 141 atoms): 33 to 50 s each on 16 vCPUs (AMD EPYC).", "rev-vdW-DF2 force constants of an adsorbate by finite differences in our DFT code, 5 runs (141 atoms): 573 to 1,507 s each on 16 vCPUs (AMD EPYC, Intel Xeon)."]}